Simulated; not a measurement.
{"formula": "FeGeOS", "space_group": "Pca2_1", "property": "magnetic ground state among collinear orders", "method": {"name": "r²SCAN", "program": "dft", "known_error": "On insulators without a U in our tests, it told rightly whether a magnet has a net moment or is an antiferromagnet in 124 of 135, missed measured ordered moments by 0.4 μB on average, and gave an order to 9 of 22 that really have none. Its competing phases and elements may have used any of our builds. Put on one zero, their energies agreed within 0.13 meV per atom in nine of ten, but about one magnetic run in fifty ended in another state."}, "notes": ["The moments are spins alone, and a site's is that within a sphere whose radius is about 0.4 of its atom's shortest bond."], "caution": "Some of these results are doubtful; see the notes after them.", "structure": {"cell": {"a": 7.645, "b": 6.8, "c": 5.331}, "sites": [["Fe", "4a", 0.0912, 0.1419, 0], ["Ge", "4a", 0.1106, 0.6209, 0.1099], ["O", "4a", 0.032, 0.4106, 0.9079], ["S", "4a", 0.097, 0.1292, 0.4456]], "relaxed_in": "r²SCAN", "starting_structure": "a calculated one from the Open Quantum Materials Database"}, "values": {"magnetic_order": "antiferromagnetic", "kind_of_order_is_decided_in_this_method": true, "net_moment_μB_per_formula_unit": 0.0, "site_moments_μB": {"Fe": [3.08, -3.08], "O": [0.07, -0.07], "S": 0.0}, "list_of_orders": [{"order": "the ground state's order (spins opposed in half of the Fe–Fe pairs at 3.60 Å, all at 4.32 Å, all at 5.41 Å, all at 6.18 Å and none at 6.75 Å)", "energy_meV_per_magnetic_atom": -85}, {"order": "spins opposed in half of the Fe–Fe pairs at 3.60 Å, all at 4.32 Å, all at 5.41 Å, none at 6.18 Å and all at 6.75 Å", "energy_meV_per_magnetic_atom": -85}, {"order": "spins opposed in all of the Fe–Fe pairs at 3.60 Å, all at 4.32 Å, none at 5.41 Å, all at 6.18 Å and none at 6.75 Å", "energy_meV_per_magnetic_atom": -73}, {"order": "spins opposed in all of the Fe–Fe pairs at 3.60 Å, all at 4.32 Å, none at 5.41 Å, none at 6.18 Å and all at 6.75 Å", "energy_meV_per_magnetic_atom": -73}, {"order": "parallel spins", "energy_meV_per_magnetic_atom": 0}]}, "ground_state": {"method": "r²SCAN", "program": "dft", "energy_above_hull_meV_per_atom": 203}, "notes_on_the_results": {"notes": ["By their coarse meshes of k-points, the list's energies can be several meV off.", "Another structure of this formula, one from OQMD in space group P2_12_12_1, lies 35 meV per atom below the crystal.", "Spins are opposed in half of the Fe–Fe pairs at 3.57 Å and in half at 3.61 Å. The pairs that S bridges at over 140° are Fe–S–Fe at 5.33 Å (176°), all opposed.", "This is the lowest state found from 16 collinear starts. The list's distances and energies, per Fe, are from rougher runs with fewer k-points, on the structure relaxed from parallel spins. With the two compared states relaxed and with the full k-points, this state lies 94 meV per Fe below parallel spins. The list leaves out further states, from −65 up.", "In its magnetic order, a distortion shifts atoms by up to 0.01 Å, which is averaged out in the structure that is given.", "Without a U, the gap in r²SCAN of a compound with moments on an open d shell can be several times too narrow."]}}